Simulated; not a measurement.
{"material": "amorphous Si₅₀Al₄₀Ti₁₀ oxide", "nominal_atomic_percent": {"Al": 14.29, "O": 64.29, "Si": 17.86, "Ti": 3.57}, "how_its_cells_were_made": "The learned potential PET-MAD-S 1.6 cooled 6 melts of about 98 atoms (starting temperature 3800 to 4500 K) at 84 to 99 K/ps, with its pressure corrected to DFT's, to 45% of their starting temperature, and then to 300 K in a few ps. VASP, in r²SCAN+rVV10 without spin, then relaxed each glass's atoms and volume at 0 K. Springs kept the hot anions from pairing. So fast a quench leaves more disorder than a real glass has, and the composition may really crystallise or unmix.", "cell": "Number 3 of 6. One cell's values scatter about the glass's.", "atoms_in_the_cell": {"Al": 14, "O": 63, "Si": 17, "Ti": 4}, "structure": {"method": "A learned potential's quench, last relaxed in r²SCAN+rVV10 by our DFT code.", "cubic_cell_side_angstrom": 10.826, "positions_angstrom": {"Al": [[4.35, 3.63, 10.61], [10.18, 8.44, 6.77], [4.81, 5.82, 9.07], [2.07, 3.53, 3.81], [8.25, 10.05, 8.76], [4.45, 10.77, 6.58], [9.68, 10.18, 3.06], [8.46, 3.07, 7.23], [5.93, 8.12, 7.33], [4.29, 4.8, 4.82], [1.7, 1.36, 6.39], [1.3, 8.59, 3.94], [4.15, 6.94, 0.5], [3.65, 1.41, 9.28]], "O": [[9.38, 10.21, 4.82], [0.17, 8.02, 0.36], [9.11, 9.91, 7.21], [5.28, 3.65, 1.25], [0.39, 3.19, 10.59], [9.13, 4.72, 10.16], [0.13, 5.78, 5.97], [4.29, 7.12, 2.19], [7.29, 0.59, 8.97], [6.72, 7.6, 3.57], [4.72, 6.48, 4.85], [1.75, 2.41, 5.05], [6.79, 8.78, 5.93], [4.29, 3.74, 6.17], [8.51, 1.63, 6.18], [7.76, 9.89, 3.07], [8.6, 4.68, 6.53], [1.15, 7.3, 2.8], [2.67, 10.69, 6.46], [7.55, 5.37, 1.45], [9.03, 5.39, 4.08], [1.54, 3.49, 2.15], [5.47, 1.74, 3.09], [9.7, 8.41, 2.75], [6.11, 4.27, 3.75], [2.89, 2.59, 10.68], [5.01, 1.03, 7.79], [4.29, 4.13, 8.7], [10.01, 6.0, 1.49], [0.14, 0.72, 6.6], [7.0, 8.66, 8.79], [9.41, 9.72, 9.97], [8.79, 2.24, 0.01], [3.57, 10.65, 9.83], [2.71, 2.15, 7.84], [7.1, 0.72, 1.22], [3.8, 3.72, 3.46], [3.88, 5.39, 10.6], [1.26, 9.63, 9.59], [6.9, 3.03, 8.02], [5.21, 2.14, 9.89], [5.45, 6.54, 7.69], [2.43, 6.98, 6.72], [3.1, 0.61, 3.06], [4.98, 0.06, 4.97], [9.72, 2.86, 8.41], [9.6, 0.74, 2.07], [5.25, 9.99, 2.55], [1.27, 1.1, 1.17], [0.82, 10.14, 3.17], [4.43, 9.05, 7.05], [2.35, 5.1, 4.79], [2.02, 4.55, 7.36], [10.56, 7.93, 8.38], [3.06, 8.63, 4.46], [0.77, 8.69, 5.67], [6.72, 9.02, 0.64], [8.19, 2.88, 2.49], [5.72, 6.9, 10.33], [8.33, 7.14, 10.51], [3.31, 8.02, 10.28], [2.49, 9.65, 1.22], [9.05, 7.38, 5.78]], "Si": [[6.24, 1.74, 8.66], [2.66, 9.48, 10.42], [10.71, 8.78, 9.78], [6.74, 10.11, 1.83], [8.44, 1.63, 1.45], [4.66, 0.41, 3.47], [1.5, 2.65, 0.78], [9.37, 5.73, 5.63], [3.36, 3.65, 7.45], [1.69, 5.61, 6.2], [1.91, 0.01, 2.14], [9.48, 0.37, 6.15], [5.2, 3.28, 2.76], [6.96, 7.94, 10.3], [8.78, 5.78, 0.46], [10.68, 7.44, 1.85], [9.73, 3.22, 9.95]], "Ti": [[7.85, 8.54, 4.54], [4.84, 7.77, 3.7], [7.81, 4.55, 3.02], [2.68, 8.71, 6.27]]}}, "density": {"method": "The volume that VASP's r²SCAN+rVV10 gave after the learned potential's quench.", "known_error": "It was 4% from the measured density (root mean square) in 45 oxide glasses and dense films.", "g_per_cm3": 2.69}, "thermal_conductivity": {"method": "Calculated by the harmonic theory of Allen and Feldman, in r²SCAN+rVV10 without spin, by our plane-wave PAW DFT code. That relaxed the cell's atoms again at its volume, to 0.003 eV/Å, and found its force constants by perturbation theory, at 500 eV and Γ. They were interpolated to 4×4×4 wavevectors, with the long-ranged forces of the Born charges. A mode's diffusivity sums its couplings to the others by the heat flux, and we gave that sum's delta function a Gaussian's standard deviation of 1.5 meV, which is four spacings of the lower half of the modes. The modes have Bose–Einstein statistics, and the structure is frozen at every temperature. Anharmonicity, the long free paths of sound waves, any electrons' heat and a film's interfaces are left out.", "known_error": "It usually reads low, and it failed its check on films. For about 55 bulk oxide glasses at room temperature, it gave a median 0.8 of the measured value, and 0.65 to 1.1 for eight in ten. About a quarter of those were measured as diffusivities, which we multiplied by our own heat capacities. For 19 oxide and nitride films the median was 0.8 too, but that range was 0.5 to 1.6, and it predicted the changes between one laboratory's films no better than assuming none. In–Zn and In–Ga–Zn oxides read 0.45 to 0.75, and no oxide of Hf or Zr could be checked. Other temperatures are nearly unchecked, and the cold values can be much lower still, as Si₃N₄'s was at 100 K.", "at_300_k_w_per_m_k": 1.04, "along_x_y_and_z_at_300_k_w_per_m_k": [0.948, 1.09, 1.07], "by_temperature_w_per_m_k": {"100 K": 0.488, "150 K": 0.697, "200 K": 0.847, "250 K": 0.957, "300 K": 1.04, "400 K": 1.15, "500 K": 1.22, "600 K": 1.26}}, "dielectric_response": {"method": "Perturbation theory in r²SCAN+rVV10 by our DFT code, on a shifted 2×2×2 mesh, with the ions' part from the harmonic modes at Γ. One soft mode can dominate that part in a cell.", "known_error": "These weren't themselves checked against measurements. In 356 oxide cells both constants were a median 2% above those of a method in VASP, whose static constant erred by about 25% against measured oxides. That one was 1.6 to 1.8 times too high for five of nine films with much La or Zr, and only 0.4 to 0.6 of the four highest measured constants, those of Nb₂O₅, SrTa₂O₆, LaLuO₃ and a bismuth borate.", "electronic_dielectric_constant": 2.63, "static_dielectric_constant": 6.5, "mean_born_charges_e": {"Al": 2.81, "O": -1.76, "Si": 3.3, "Ti": 3.85}}, "run_times": ["r²SCAN+rVV10 relaxation, perturbation theory with a field and Allen–Feldman sums in our DFT code (98 atoms): 392 s on 16 vCPUs (AMD EPYC)."]}